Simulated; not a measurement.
{"step": "CH3CH* + O* → CH2CH* + OH*", "face": "W(110)", "about": "Part of a network of reactions for the thermal atomic layer deposition of W on itself. The slab was cut from the crystal at rev-vdW-DF2's lattice (a = 3.172 Å), and is 6.7 Å thick, with its lowest 50% of atoms held. In rev-vdW-DF2's tests of this slab with Cl, CO and an adatom, a finer k-mesh than the energies' moved an energy of adsorption by up to 0.04 eV (2.1%), a wider cell (where the site was the same) by 0.010 eV (0.5%), and more held layers by 0.02 eV (0.8%), where the percentages are of those energies' mean size.", "method": "Plane-wave PAW DFT in our DFT code. rev-vdW-DF2 made the structures and vibrations, from starts that learned potentials proposed, and r²SCAN+rVV10, optB88-vdW and RPBE are single points on those structures. optB88-vdW is close kin to rev-vdW-DF2, so their agreement shows little, and RPBE has no dispersion, so it binds large fragments too weakly. A star marks what is adsorbed. Each fragment is alone in its cell on a clean face, where a film that grows is crowded and rough. Energies are electronic, with no zero-point energy unless they say so. The slab is W64, with its lowest 32 atoms held, in a cell of 1.14 nm² by 22.5 Å, with a dipole correction. Its k-mesh is 3×3 for structures and 3×3 for energies, which are extrapolated from a Gaussian smearing of 0.2 eV. Each energy had a search for lower electronic states. rev-vdW-DF2's also tested for a magnet, and the other methods have spin only where it found one. Wavenumbers are with the slab held still, so by the reduced mass the stretch of a bond to one of its atoms is too low, by up to about half where that atom is much the lighter. Reactants and products are each at their lowest found, and apart, from runs that aren't among those timed here. Atoms count as bonded within 1.22 times the sum of their covalent radii plus 0.1 Å, and hollows of different stacking aren't told apart.", "search": "The learned potential PET-MAD began 18 scans and 40 guesses with the bonds half made, and refined the lowest, which it also tried at 24 other places. Another learned potential climbed from 32 copies of the lowest tops. DFT tried 2 of the lowest paths, and a lower one may exist. Moves between sites and conformers are taken to be faster than the step. One calculator jumped between all these structures, which is the likely cause of any warning on its trajectory's energy.", "known_errors": ["Against 15 barriers of small molecules on Ru, Rh, Ir and NiAl, derived from measurements (three are those of functionals that match molecular beams, one of them RPBE), the mean absolute error was 0.41 eV (46% of the mean size) in rev-vdW-DF2, 0.50 (55%) in r²SCAN+rVV10, 0.35 (39%) in optB88-vdW and 0.16 (18%) in RPBE. On average rev-vdW-DF2 put the 7 from the gas 0.56 eV (77%) too low, the 5 splittings on the surface 0.29 eV (31%) too low and the 3 recombinations 0.28 eV (22%) too high. In rev-vdW-DF2, 29 differences between them of over 0.2 eV (0.87 on average) were 58% off, and 86% had the right sign. So rev-vdW-DF2 missed our pass mark (0.2 eV and 25%, with differences under 50% off and 85% right in sign). RPBE met it. Trends between faces are barely tested. No measured case had a halogen, a precursor or a large ligand, or was on Mo or a silicide.", "A random 162 steps were searched again on PET-MAD alone, about three times as hard and from another seed. In rev-vdW-DF2 its top was over 0.1 eV lower (about 14% of a typical barrier) in 24, and that much higher in 11. Only 10 of the lower ones were converged saddles that lead to the products, and those were at most 0.5 eV lower.", "As a test of the program alone, VASP made r²SCAN+rVV10 single points on the same structures for 1099 steps of smaller fragments without spin. Its barriers differed from our DFT code's by a mean 0.004 eV (0.6% of their mean size), and by at most 0.03."], "outcome": "The top is a saddle that was converged on DFT's forces, with a negative curvature along its mode. DFT relaxations from its two sides gave the structures before and after it. Those could stop at 0.05 eV/Å, so either may be a shelf and no true minimum.", "top_above_the_reactants_eV": {"rev-vdW-DF2": 1.39, "r²SCAN+rVV10": 1.48, "optB88-vdW": 1.43, "RPBE": 1.44, "range": "0.09 eV, 6% of their mean size (0.09 eV without RPBE)"}, "reaction_energy_eV": {"rev-vdW-DF2": 0.48, "r²SCAN+rVV10": 0.45, "optB88-vdW": 0.52, "RPBE": 0.57, "range": "0.12 eV, 24% of their mean size (0.07 eV without RPBE)", "signs": "agree"}, "rates": {"about": "By transition-state theory, at kT/h over the highest in free energy of the top and the two sides, with no tunnelling, diffusion or count of equivalent paths. Where two fragments meet, a constant is per site, and is to be multiplied by both coverages. The adsorbate's atoms vibrate harmonically on a rigid slab, with imaginary modes and those under 50 cm⁻¹ raised to that, which understates the entropy of what is loosely bound.", "°C": [200, 300, 400], "forward": {"rev-vdW-DF2_zero_point_change_to_the_top_eV": -0.11, "rev-vdW-DF2_prefactor_over_the_top_at_300_°C_per_s": "6.4e+12", "log10_rate_constant_per_s": {"rev-vdW-DF2": [-0.9, 1.6, 3.3], "r²SCAN+rVV10": [-1.9, 0.7, 2.6], "optB88-vdW": [-1.3, 1.2, 3.0], "RPBE": [-1.3, 1.2, 2.9], "range": [1.0, 0.9, 0.7], "range_without_RPBE": [1.0, 0.9, 0.7]}}, "backward": {"rev-vdW-DF2_zero_point_change_to_the_top_eV": -0.09, "rev-vdW-DF2_prefactor_over_the_top_at_300_°C_per_s": "5.9e+12", "log10_rate_constant_per_s": {"rev-vdW-DF2": [4.0, 5.6, 6.6], "r²SCAN+rVV10": [2.8, 4.5, 5.8], "optB88-vdW": [4.0, 5.6, 6.6], "RPBE": [4.5, 5.9, 7.0], "range": [1.7, 1.4, 1.2], "range_without_RPBE": [1.2, 1.1, 0.8]}}}, "in_rev-vdW-DF2": {"apart": {"CH3CH*": "C to 3 W; H to 1 W (×2); C to 1 W", "O*": "O to 3 W", "CH2CH*": "C to 3 W; C to 2 W; H to 1 W", "OH*": "O to 3 W"}, "along_the_path": {"before": {"eV_against_the_top_on_the_structures_mesh": -1.15, "parting_C3–H6_Å": 1.1, "forming_H6–O7_Å": 3.07, "bonded": "C to 3 W; H to 1 W; O to 3 W"}, "top": {"eV_against_the_top_on_the_structures_mesh": 0.0, "parting_C3–H6_Å": 1.52, "forming_H6–O7_Å": 1.22, "bonded": "C to 3 W; H to 1 W (×2); C to 1 W; O to 3 W"}, "after": {"eV_against_the_top_on_the_structures_mesh": -0.45, "parting_C3–H6_Å": 2.4, "forming_H6–O7_Å": 0.98, "bonded": "C to 3 W; H to 1 W; C to 1 W; O to 2 W"}}, "at_the_top": {"bonds_to_the_slab_Å": {"C1–W(s)": [2.14, 2.23, 2.24], "H2–W(s)": [2.0], "C3–W(s)": [2.34], "H6–W(s)": [2.04], "O7–W(s)": [2.06, 2.08, 2.43]}, "own_bonds_Å": {"C1–H2": 1.17, "C1–C3": 1.49, "C3–H4": 1.1, "C3–H5": 1.1, "H6–O7": 1.22}, "bader_charge_e": -1.7, "bader_charges_e": {"C1": -0.72, "H2": -0.04, "C3": -0.28, "H4": 0.03, "H5": 0.04, "H6": 0.39, "O7": -1.12}, "work_function_eV": {"clean": 5.02, "with_it": 4.66}, "d_band_centre_of_the_bonded_atoms_when_clean_eV": 0.0, "largest_move_of_a_slab_atom_Å": 0.1, "wavenumbers_cm-1": "1336i 165 206 297 345 373 419 509 547 621 647 935 996 1079 1129 1309 1392 1502 2245 2932 3009", "structure_Å": "C1 0.00 0.00 1.50; H2 -0.97 -0.48 1.95; C3 0.38 1.16 2.36; H4 -0.42 1.49 3.05; H5 1.35 1.04 2.87; H6 0.63 2.58 1.90; O7 0.71 3.70 1.42; W(s) -1.49 -0.82 0.05; W(s) 1.30 -0.90 0.05; W(s) 0.31 1.71 0.09; W(s) -0.65 4.38 0.03; W(s) 2.18 4.29 0.06"}}, "run_times": ["a search for a fragment's poses with the learned potential PET-MAD (70 atoms): 210 s on 16 vCPUs (Intel Xeon).", "a search for a step's saddles with the learned potential PET-MAD (71 atoms): 1,176 s on 16 vCPUs (Intel Xeon).", "rev-vdW-DF2 search for a saddle and its ends in our DFT code, with the learned potential PET-MAD choosing the steps, 2 runs (71 atoms): 954 to 1,169 s each on 16 vCPUs (AMD EPYC).", "rev-vdW-DF2 relaxation of a slab in our DFT code (64 atoms): 78 s on 16 vCPUs (Intel Xeon).", "rev-vdW-DF2 single point on a slab in our DFT code, with a search for lower electronic states, 3 runs (64 to 71 atoms): 35 to 337 s each on 16 vCPUs (AMD EPYC).", "r²SCAN+rVV10 single point on a slab in our DFT code, with a search for lower electronic states, 2 runs (64 to 71 atoms): 196 to 210 s each on 16 vCPUs (AMD EPYC, Intel Xeon).", "optB88-vdW single point on a slab in our DFT code, with a search for lower electronic states, 2 runs (64 to 71 atoms): 75 to 146 s each on 16 vCPUs (AMD EPYC, Intel Xeon).", "RPBE single point on a slab in our DFT code, with a search for lower electronic states, 2 runs (64 to 71 atoms): 36 to 56 s each on 16 vCPUs (AMD EPYC).", "searches for saddles and their ends with a learned potential, and not DFT (71 atoms): 15 s on one shared H100.", "rev-vdW-DF2 force constants of an adsorbate by finite differences in our DFT code, 2 runs (71 atoms): 479 to 1,817 s each on 16 vCPUs (AMD EPYC, Intel Xeon)."]}